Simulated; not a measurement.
{"formula": "SrCrF6", "space_group": "R-3", "property": "lattice thermal conductivity", "of": {"temperature_K": 300}, "method": {"name": "harmonic phonons by finite displacements in r²SCAN+U", "program": "Our DFT code for the forces and phonopy 4.13 for the interpolation, with our own scripts for the force constants and sums", "known_error": "In our tests of r²SCAN, 11 of 136 crystals with a measured structure had an imaginary mode, and in 7 crystals whose lowest mode was at 20i to 73i cm⁻¹, VASP's lay within 9 cm⁻¹ of it."}, "notes": ["Wavevectors q are in the reciprocal axes of the conventional cell.", "The remaining notes are on the crystal's structure and ground state.", "In our tests on five chlorides and bromides, the gap in r²SCAN with a U was up to 1.5 eV too narrow. We have tested no fluoride, whose gap may be several eV too narrow.", "r²SCAN+U can choose the wrong magnetic order, or give one to a crystal that really has none."], "caution": "Some of these results are doubtful; see the notes after them.", "values": {"conductivity_W_per_m_K": null}, "structure": {"cell": {"a": 5.291, "c": 14.748}, "sites": [["Sr", "3a", 0, 0, 0], ["Cr", "3b", 0, 0, 0.5], ["F", "18f", -0.0228, 0.2683, 0.5722]], "relaxed_in": "r²SCAN+U (U = 1 eV on Cr)", "starting_structure": "a guess, made by putting other elements into another crystal's structure, and relaxing or resizing it with learned potentials"}, "ground_state": {"method": "r²SCAN+U", "program": "our DFT code", "energy_above_hull_meV_per_atom": 31, "magnetic_order": "ferromagnetic", "kind_of_order_is_decided_in_this_method": false}, "notes_on_the_results": {"notes": ["No conductivity was calculated, since the Boltzmann equation needs every phonon to be real.", "There are imaginary modes at 2 of the 4 wavevectors that were calculated. The lowest calculated mode is 23i cm⁻¹ at q = (1/2, 0, 1/2). It has 67% of its kinetic energy on F and 33% on Sr. F moves furthest. So the crystal would probably distort at 0 K, unless zero-point motion prevents it. Heat can make such a structure stable, which harmonic phonons can't show.", "The remaining notes are on the crystal's structure and ground state.", "The crystal lies 31 meV per atom above another structure of this formula, one from the Materials Project in space group C2/m.", "The magnetic order is undecided, since the lowest states are too close to rank with confidence.", "The gap depends on the order: in r²SCAN+U and on the same k-points, another state, with opposed spins and no net moment, has a gap that is 0.09 eV wider."]}, "run_times": {"this_property": ["Our DFT code, r²SCAN+U single point (8 atoms, 6×6×6 k-mesh, spin-polarised): 21 s on 4 vCPUs (Intel Xeon).", "Our DFT code, r²SCAN+U single point, 42 runs (spin-polarised): from 20 s (8 atoms, 6×6×6 k-mesh) to 2.1 min (16 atoms, 108 k-points) on 16 vCPUs (Intel Xeon), summing to 33 min.", "Our DFT code, PBEsol+U single point, 5 runs (8 atoms, spin-polarised): from 6 s (98 k-points) to 13 s (7×7×7 k-mesh) on 4 vCPUs (Intel Xeon), summing to 40 s.", "Our DFT code, PBEsol+U search for the lowest filling of the orbitals, 2 runs (8 atoms, 25 k-points, spin-polarised, light settings): 4 to 12 s each on 4 vCPUs (Intel Xeon).", "Our DFT code, PBEsol+U relaxation (8 atoms, 98 k-points, spin-polarised, 8 steps): 15 s on 4 vCPUs (Intel Xeon).", "Our DFT code, PBEsol+U single point with band energies, 2 runs (8 atoms, 7×7×7 k-mesh, spin-polarised): 28 s (bands at 56 k-points) and 33 s (bands at 90 k-points) on 4 vCPUs (Intel Xeon).", "Our DFT code, PBEsol+U DFPT permittivity and Born charges with their ground state (8 atoms, 6×6×6 k-mesh, further k-points of its own for the field's response, spin-polarised): 24 s on 16 vCPUs (Intel Xeon).", "phonopy, phonon spectrum and thermal properties from given force constants (8 atoms): 4 s on 4 vCPUs (Intel Xeon).", "phonopy, phonon density of states from given force constants (8 atoms): 4 s on 4 vCPUs (Intel Xeon).", "Together these used 9.1 vCPU-hours."]}}